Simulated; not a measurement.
{"formula": "MgBr2", "space_group": "P-3m1", "property": "the formation energy and the cohesive energy", "method": {"name": "the RPA on formation and cohesion, starting from the crystal as relaxed in r²SCAN+rVV10", "program": "VASP 6.6.1", "as_run": ["VASP calculated the energy by the RPA, with exact exchange, on r²SCAN's orbitals, for the structure that r²SCAN+rVV10 relaxed, and moved no atom."], "by_quantity": ["formation energy, cohesive energy: RPA"], "in_general": "Exact exchange plus correlation in the random-phase approximation (RPA), on r²SCAN's orbitals, for the relaxed crystal, its elements and most free atoms, without vibrations. It takes metals and magnets. In our tests it missed 41 measured formation enthalpies by 0.05 eV per atom on average, and r²SCAN by 0.07. Twelve light insulators' cohesive energies were 0.1 to 0.4 eV per atom below the measurements in Goldzak et al. (2022). VASP gives the exchange and correlation energies. In a second check, our DFT code repeats them for the crystal and most elements, but no free atom. Our own scripts combine and extrapolate runs with several cutoffs, k-meshes, boxes and frozen cores.", "caveats": ["The error is judged from the changes with the k-mesh and from tests against a second program. The cohesive energy's error also has an allowance for the free atoms, which is largest, and partly a guess, for an open d shell. Both errors leave out the RPA's own error.", "The RPA's orbitals, r²SCAN's and not PBEsol's, were chosen here partly because they matched measured energies and volumes slightly better, in tests that may have included this crystal."]}, "notes": ["VASP calculated the energy by the RPA, with exact exchange, on r²SCAN's orbitals, for the structure that r²SCAN+rVV10 relaxed, and moved no atom.", "The error is judged from the changes with the k-mesh and from tests against a second program. The cohesive energy's error also has an allowance for the free atoms, which is largest, and partly a guess, for an open d shell. Both errors leave out the RPA's own error. Between two forms of one formula the elements cancel, which usually leaves an error of 0.01 to 0.025 eV per atom. The calculations went as far as 64 k-points for MgBr₂."], "structure": {"cell": {"a": 3.828, "c": 6.262}, "sites": [["Mg", "1a", 0, 0, 0], ["Br", "2d", "1/3", "2/3", 0.2395]], "relaxed_in": "r²SCAN+rVV10", "starting_structure": "a calculated one from the Materials Project"}, "values": {"formation_energy_by_the_RPA_in_eV_per_atom": -1.79, "cohesive_energy_by_the_RPA_in_eV_per_atom": 3.02}, "notes_on_the_results": {"notes": ["Formation energy by the RPA: −1.79 ± 0.03 eV per atom, from hcp Mg (space group P6_3/mmc) and solid Br₂ (space group Cmce), whose energies were found beforehand. Solid Mg and Br are as r²SCAN+rVV10 relaxed them.", "r²SCAN+rVV10 itself gives a formation energy of −1.710 eV per atom.", "Cohesive energy by the RPA: 3.02 ± 0.05 eV per atom, from free atoms, without zero-point motion. For comparison, it gives 1.37 for hcp Mg and 1.17 for solid Br₂, in eV per atom.", "r²SCAN+rVV10 itself gives a cohesive energy of 3.30 eV per atom. On the same structure as the RPA, exact exchange alone gives 2.3 eV per atom. All of these leave out spin–orbit coupling, which lowers a free atom of Br, whose shell is open. That alone would make a measured cohesive energy lower, by up to about 0.10 eV per atom."], "on_the_method": {"uncertainty_of_the_calculation": {"formation energy": "0.03 eV per atom", "cohesive energy": "0.05 eV per atom"}}}, "run_times": {"this_calculation": ["Choice of k-meshes: 1 s on 4 vCPUs (AMD EPYC).", "VASP, r²SCAN ground state, 4 runs (3 atoms): from 10 s (18 k-points) to 46 s (864 k-points) on 16 vCPUs, summing to 84 s.", "VASP, RPA@r²SCAN total energy with its ground state (3 atoms, 18 k-points, 540 eV cutoff, all bands, 360 eV response cutoff): 4.7 min on 32 vCPUs (AMD EPYC).", "VASP, RPA@r²SCAN total energy at reduced cutoffs with its ground state, 3 runs (3 atoms, 400 eV cutoff, bands to 220 eV, 150 eV response cutoff): from 49 s (32 k-points) to 2.0 min (4×4×4 k-mesh) on 16 vCPUs (AMD EPYC), summing to 3.9 min.", "Together these used 3.9 vCPU-hours."]}}